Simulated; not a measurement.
{"formula": "CsMnThS3", "space_group": "Cmcm", "property": "orbital make-up of the electronic states", "method": {"name": "r²SCAN+rVV10, with Löwdin's projections of the states", "program": "our DFT code", "known_error": "In our tests on 61 crystals, our DFT code and VASP agreed within 0.05 eV on a centre and 1 point on a share nine times in ten, but another choice of orbitals often changes a share by 10 to 60% of itself, and typically moves a centre by 0.1 eV, or by 0.3 for an early metal's d and 0.7 for a metal's p."}, "notes": ["Our DFT code projects the states on free atoms' orbitals, made orthogonal by Löwdin's method, and our own script averages over energy, so counts and shares are approximate.", "A shell's centre is the mean energy of the middle 80% of its filled states, over all its element's atoms, and its marks are the means around their 10% and 90% points. Its count includes its share of the bonds, so a formally empty shell has one too.", "Energies are from the Fermi level, and states are counted down to −12 eV, or −17 for Cs 5p, Th 6d and S 3p. A shell may have gaps between its marks, so its centre is a mean and needn't be a level. Weight in a distant band can pull a mark far out, and the centre too.", "Densities of states are of both spins, and are converged to about 5%, except beside narrow peaks and in dips. Those at the Fermi level are averaged over about 0.1 eV, so beside a steep edge they take in its tail.", "The empty d shell of Cs isn't projected on, though those of Ca, Sr and Ba are. So the other atoms' figures take in part of that weight, and can read up to about a fifth higher than they would beside one of those three.", "The rest of the states lies in shells that aren't named, such as most elements' outer s, or in no orbital, as between the atoms. Most metals' empty p shells aren't projected on, so their neighbours' counts and shares take in part of that weight.", "The d shell of Th is wide enough to take in part of the neighbours' states, so its weight in the filled states and at the Fermi level can be too high.", "The f shell of Th is empty in the free atom, so its count is mixed in from other states, and its weight in the filled states and at the Fermi level depends much on the projection.", "These states are calculated without spin–orbit coupling, which would split Cs 5p, Th 5f and Th 6d.", "The remaining notes are on the crystal's structure and ground state.", "Without a U, r²SCAN+rVV10 can turn an insulating sulfide or selenide with moments into a metal, as r²SCAN did GaV₄S₈ in our tests, though most such metals had no gap in HSE06 either.", "r²SCAN+rVV10 can give a metal moments that are too large, or that the real one lacks, and can choose the wrong order."], "caution": "The crystal's structure or ground state is in some doubt; see the notes after the results.", "values": {"filled_shells": {"Cs 5p": {"electrons_per_atom": 6.0, "centre_eV": -10.0, "lower_mark_eV": -10.3, "upper_mark_eV": -9.7}, "Mn 3d": {"electrons_per_atom": 5.5, "centre_eV": -3.39, "lower_mark_eV": -5.3, "upper_mark_eV": -1.4}, "Th 6d": {"electrons_per_atom": 2.5, "centre_eV": null, "lower_mark_eV": null, "upper_mark_eV": -0.9}, "Th 5f": {"electrons_per_atom": 0.6, "centre_eV": -3.23, "lower_mark_eV": -5.1, "upper_mark_eV": -0.7}, "S 3p": {"electrons_per_atom": 4.8, "centre_eV": -4.41, "lower_mark_eV": -5.8, "upper_mark_eV": -2.8}}, "states_at_the_fermi_level_per_eV_per_atom": 0.2, "mean_states_per_eV_per_atom_in_ranges_from_the_fermi_level": {"−1.5 to 0 eV": 0.11, "−0.3 to 0 eV": 0.17, "0 to 0.3 eV": 0.22, "0 to 1.5 eV": 0.71}, "shares_at_the_fermi_level_percent": {"Mn 3d": 45, "Th 6d": 25, "Th 5f": 16, "S 3p": 5, "the rest": 9}, "states_at_the_fermi_level_per_eV_per_atom_of_its_element": {"Mn 3d": 0.54, "Th 6d": 0.3, "Th 5f": 0.2, "S 3p": 0.019}}, "structure": {"cell": {"a": 4.144, "b": 15.117, "c": 10.743}, "sites": [["Cs", "4c", 0, 0.2636, 0.25], ["Mn", "4c", 0, 0.5353, 0.25], ["Th", "4a", 0, 0, 0], ["S", "4c", 0, 0.9504, 0.25], ["S", "8f", 0, 0.3813, 0.562]], "relaxed_in": "r²SCAN+rVV10", "starting_structure": "a calculated one from the Open Quantum Materials Database"}, "ground_state": {"method": "r²SCAN+rVV10", "program": "our DFT code", "energy_above_hull_meV_per_atom": 48, "magnetic_order": "ferromagnetic", "kind_of_order_is_decided_in_this_method": false}, "notes_on_the_results": {"notes": ["Part of Th 6d lies far down, among the s bands, which pull its lower mark down to −13.4 eV, and can pull its centre too, which comes out at −5.19 eV, so neither is given as a value.", "Within 1.5 eV of the Fermi level the density of states, per eV and atom and averaged over about 0.1 eV, is highest (1.61) at the upper end of that range. Unaveraged, it is under 0.002, as in a gap or a very light band, from about −1.64 to −0.89 eV.", "The remaining notes are on the crystal's structure and ground state.", "The magnetic order is undecided, since the lowest states are too close to rank with confidence."]}, "run_times": {"this_property": ["Our DFT code, r²SCAN+rVV10 single point with density of states (12 atoms, 324 k-points, 1,734-point k-mesh for the density of states, spin-polarised): 2.5 min on 16 vCPUs (Intel Xeon)."]}}